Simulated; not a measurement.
{"formula": "Y2CSb", "space_group": "R-3m", "property": "electric field gradients and quadrupole couplings", "method": {"name": "r²SCAN", "program": "dft", "known_error": "In our tests on 74 crystals, 83 quadrupole couplings of various elements lay typically 10% from the measured ones, and within 25% four times in five, though small ones can be far off."}, "notes": ["The gradients are for atoms at rest. Vzz is the tensor's principal value of largest size. A coupling is the size of eQVzz/h, for the isotope's tabulated quadrupole moment Q (Stone, IAEA, INDC(NDS)-0833, 2021).", "Spin–orbit coupling is left out, which can move the gradients at and beside Sb. In our tests it moved some heavy elements' by next to nothing, and Bi's in Bi₂Se₃ by over half."], "caution": "Some of these results are doubtful; see the notes after them.", "structure": {"cell": {"a": 3.694, "c": 22.452}, "sites": [["Y", "6c", 0, 0, 0.274], ["C", "3a", 0, 0, 0], ["Sb", "3b", 0, 0, 0.5]], "relaxed_in": "r²SCAN", "starting_structure": "a calculated one from the Alexandria database"}, "values": {"sites": {"Y": {"Vzz_1e21_V_per_m2": 1.02, "asymmetry": 0.0}, "C": {"Vzz_1e21_V_per_m2": 0.23, "asymmetry": 0.0}, "Sb": {"Vzz_1e21_V_per_m2": -33.0, "asymmetry": 0.0, "Vzz_axis": "along c", "isotope": "121Sb", "quadrupole_coupling_size_MHz": 434, "highest_NQR_line_MHz": 130}}}, "ground_state": {"method": "r²SCAN", "program": "dft", "energy_above_hull_meV_per_atom": 136, "magnetic_order": "none"}, "notes_on_the_results": {"notes": ["By Löwdin's projections, Sb's p orbital along the axis of Vzz holds 1.43 electrons, and the two across it 1.12 each on average. These counts move charge from anions to cations, so they compare only between sites with like neighbours, and to about 0.03 electron. In our tests such counts followed large changes of a gradient, but not always those of about 10%.", "At Y and C, a coarser mesh of k-points may change the gradient by up to a quarter, or by 0.04 × 10²¹ V/m² where it is small."]}, "run_times": {"this_property": ["r²SCAN single point with electric field gradients, 2 runs (4 atoms): 9 s (5,324 k-points) and 16 s (10,800 k-points) on 16 vCPUs (Intel Xeon).", "r²SCAN single point (4 atoms, 2,700 k-points): 37 s on 4 vCPUs (Intel Xeon).", "Together these used 9.1 vCPU-minutes."]}}